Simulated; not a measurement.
{"property": "how strain changes a hop's barrier", "host": "wurtzite ZnO", "formula": "ZnO", "defect": "an interstitial C", "symbol": "C_i", "method": "Plane-wave PAW DFT, in a supercell of 140 sites with one k-point away from Γ, Gaussian smearing of 0.01 eV and no symmetry, at 0 K and without vibrations, dispersion or spin–orbit coupling. The starts are the lowest form and the highest saddle of the lowest path for long-range travel that a search with elastic bands had found in r²SCAN, without strain and with an older build. r²SCAN relaxed the atoms to 0.005 eV/Å without strain, and to 0.01 at each strain of the series. The saddle, to twice those forces, came from a minimum-mode search that tested its curvature and order once but not its ends, and was mostly followed by relaxations across that mode and our own Newton steps along it. HSE06 and PBEsol each moved the atoms again, without strain. Each method has its own lattice and elastic constants, and its cutoff's middle is 570 eV in r²SCAN, 510 eV in HSE06 and 510 eV in PBEsol. Each relaxed cell was searched for lower electronic states. A strained one starts from the unstrained structure and magnetic order, so another form may come lower under strain. Dipoles come from the stress less the perfect supercell's, averaged over the defect's own symmetry. Charged formation energies have Kumagai and Oba's correction, with r²SCAN's static permittivity and its slope in the strain. Their dipoles take the band edge's own slope, in place of the program's estimated offset. A barrier is a plain difference of energies.", "known_error": "This kind missed its check against measurements. The main methods missed five measured migration volumes, all small, by 93% of their mean size on average. Only one was in a host with a gap, germanium, where r²SCAN has the right sign but over twice the size. No saddle's anisotropy was checked. A migration volume can depend on the supercell's size, mostly in oxides and Ge. In r²SCAN a larger supercell changed 13 of 77 migration volumes by over 10% and 0.5 Å³, with a median of 19% among those. Ten of them were among the 32 in oxides, and two among the five in Ge.", "definitions": "Strain and stress are positive in tension. The conventional cell's a lies along x and its b in the plane of x and y, and tensors are listed as xx, yy, zz, yz, xz and xy. The elastic dipole is minus the formation energy's slope in the strain, with the atoms' chemical potentials fixed. The relaxation volume is that energy's slope in the pressure, where 1 Å³ is 6.24 meV/GPa. It's the crystal's change of volume at a fixed number of sites. An atom's listed neighbours are only its nearest, and may leave out bonds that are over about a tenth longer. A charged defect's values depend on where its electrons go, and have the Fermi level tied to the valence band's top unless they name the conduction band. Where a strain splits either edge, dipoles and slopes take its mean. The barrier is the saddle's energy over the lowest form's, which needn't lie beside it, and leaves out the defect's formation. The migration dipole is the saddle's less the mean over the lowest form's orientations, and a positive migration volume means that pressure raises the barrier. Under biaxial strain the crystal is a film on the named plane with a free face, and under uniaxial stress a bar along the named direction with free sides, both by linear elasticity. Slopes are for the printed orientation under each equivalent plane or direction. The series takes at each sign the one that lowers the energy most, as if the defect could turn, and does so for the form and the saddle separately, so it gives the easiest copy of this hop, which needn't be enough for long-range travel. The barrier's slopes hold only while a strain splits the lowest form's orientations by less than kT.", "notes": ["Another saddle on the path lay within 0.15 eV of this one, and could become the highest under strain.", "This charge needn't be the stable one at a given Fermi level.", "Without strain, one such path runs only within one plane, or any equivalent one, and the search found none as low that spreads further."], "host_crystal": {"space_group": "P6_3mc", "a_b_c_Å": {"r²SCAN": [3.236, 3.236, 5.211], "HSE06": [3.249, 3.249, 5.221], "PBEsol": [3.23, 3.23, 5.213]}, "volume_per_atom_Å3": {"r²SCAN": 11.81, "HSE06": 11.94, "PBEsol": 11.77}, "bulk_modulus_GPa": {"r²SCAN": 150, "HSE06": 145, "PBEsol": 145}, "elastic_constants_in_r²SCAN_GPa": {"C11": 210, "C12": 130, "C13": 113, "C33": 222, "C44": 38, "C66": 40}, "band_gap_eV": {"r²SCAN": 1.26, "HSE06": 2.52, "PBEsol": 0.72}, "gap_under_pressure_meV_per_GPa": {"r²SCAN": 10.3, "HSE06": 16.1, "PBEsol": 9.9}}, "lowest_form": {"charge": 2, "net_spin_μB": 0, "structure_in_r²SCAN": {"point_group_within_0.1_Å": "m", "in_words": "One C lies between the sites, with 2 O at 1.29 to 1.31 Å and 1 Zn at 1.95 Å. One O lies between the sites, with 1 C at 1.31 Å and 1 Zn at 2.04 Å. One Zn lies between the sites, with 2 O at 1.88 Å and 1 O at 2.04 Å. A site of O, which in the perfect crystal has 4 neighbours at a mean 1.97 Å, is empty, with 2 Zn at 2.22 Å and 1 Zn at 2.48 Å from its middle. A site of Zn, which in the perfect crystal has 4 neighbours at a mean 1.97 Å, is empty, with 1 O at 1.55 Å and 2 O at 2.23 Å from its middle. In all, the count of empty sites is 2, and that of guests and atoms off their own sites 4. The host's other largest moves are Zn by 0.50 Å and Zn by 0.36 Å.", "nearest_atoms_Å": ["O 0.00 -0.81 -0.10", "Zn 0.00 0.99 -1.06", "O 0.00 0.97 1.21", "C 0.00 -0.32 1.12", "O 1.78 1.59 -1.08", "O -1.78 1.59 -1.08", "Zn 0.00 -1.65 2.53", "Zn 1.79 -2.39 -0.11", "Zn -1.80 -2.39 -0.11", "Zn 0.00 -1.33 -3.38"]}, "Bader_charges_and_volumes_in_r²SCAN": "C +1.24 e and 6.9 Å³; O -1.28 e and 13.7 Å³; Zn +1.29 e and 10.2 Å³; the perfect host's O -1.29 e and 13.1 Å³; the perfect host's Zn +1.29 e and 10.5 Å³", "elastic_dipole_eV": {"r²SCAN": [20.3, 25.8, 18.3, -5.4, 0.0, 0.0], "HSE06": [20.4, 25.8, 17.8, -5.6, 0.0, 0.0], "PBEsol": [19.7, 25.2, 18.3, -5.1, 0.0, 0.0]}, "relaxation_volume_Å3": {"r²SCAN": 22.9, "HSE06": 23.5, "PBEsol": 23.2}, "relaxation_volume_with_the_Fermi_level_at_the_conduction_band_Å3": {"r²SCAN": 26.2, "HSE06": 28.6, "PBEsol": 26.4}}, "saddle": {"charge": 2, "net_spin_μB": 0, "structure_in_r²SCAN": {"point_group_within_0.1_Å": "1", "in_words": "One C has 1 O at 1.17 Å and 1 Zn at 2.04 Å, and lies 0.80 Å from a site of O, which in the perfect crystal has 4 neighbours at a mean 1.97 Å. One O has 1 C at 1.17 Å, and lies 0.68 Å from a site of O, which in the perfect crystal has 4 neighbours at a mean 1.97 Å. The host's other largest moves are Zn by 0.83 Å, Zn by 0.70 Å, O by 0.62 Å and Zn by 0.40 Å.", "nearest_atoms_Å": ["O -0.28 -0.48 -0.18", "C 0.28 0.48 0.18", "O -0.88 2.04 0.05", "Zn 2.16 0.87 0.87", "Zn 0.28 -2.57 0.84", "Zn 0.29 -0.35 -2.55", "Zn -2.03 0.87 1.07"]}, "Bader_charges_and_volumes_in_r²SCAN": "C +1.06 e and 8.4 Å³; O -1.28 e and 13.2 Å³", "elastic_dipole_eV": {"r²SCAN": [21.1, 18.1, 18.3, 1.1, 0.5, 3.6], "HSE06": [21.1, 18.1, 17.7, 1.1, 0.2, 3.7], "PBEsol": [19.6, 17.2, 17.7, 1.0, 0.6, 3.3]}, "relaxation_volume_Å3": {"r²SCAN": 20.5, "HSE06": 20.9, "PBEsol": 20.0}, "relaxation_volume_with_the_Fermi_level_at_the_conduction_band_Å3": {"r²SCAN": 23.8, "HSE06": 26.1, "PBEsol": 23.2}}, "hop": {"largest_moves_between_its_ends": "O by (-0.8, 0.8, 0.0) Å", "barrier_eV": {"r²SCAN": 0.97, "HSE06": 1.26, "PBEsol": 1.02}, "migration_dipole_eV": {"r²SCAN": [-2.0, -4.9, 0.0, 1.1, 0.5, 3.6], "HSE06": [-2.0, -5.1, -0.1, 1.1, 0.2, 3.7], "PBEsol": [-2.8, -5.2, -0.5, 1.0, 0.6, 3.3]}, "migration_volume_Å3": {"r²SCAN": -2.4, "HSE06": -2.6, "PBEsol": -3.2}, "slopes_of_the_barrier": {"meV_per_%_of_biaxial_strain": {"(0 0 1)": {"r²SCAN": 69, "HSE06": 69, "PBEsol": 75}}, "meV_per_%_of_strain_under_uniaxial_stress": {"[1 0 0]": {"r²SCAN": -3, "HSE06": -2, "PBEsol": 2}, "[1 1 0]": {"r²SCAN": -17, "HSE06": -15, "PBEsol": -14}, "[0 1 0]": {"r²SCAN": 75, "HSE06": 76, "PBEsol": 71}}}, "classical_rates_with_an_assumed_prefactor_of_1e13_per_s": {"at_400_°C": {"log10_of_hops_per_s": {"r²SCAN": 5.7, "HSE06": 3.6, "PBEsol": 5.4}, "factor_at_1_GPa_of_pressure": {"r²SCAN": 1.3, "HSE06": 1.3, "PBEsol": 1.4}, "range_of_the_methods_in_decades": 2.1}}}, "agreement_of_the_methods": "Each of the defect's volumes and slopes has 3 methods. Of the 8 that aren't close to zero, they agree on every sign, and their range is a median 9% of the largest size.", "series_in_r²SCAN": {"hydrostatic_pressure": {"volume_change_%": [-1.5, 0.0, 1.5], "pressure_GPa": [2.33, 0.0, -2.17], "lowest_form": {"mean_distance_from_C_to_its_2_nearest_O_Å": [1.301, 1.3, 1.3]}, "saddle": {"mean_distance_from_C_to_its_1_nearest_O_Å": [1.17, 1.168, 1.167]}, "barrier_eV": [0.942, 0.975, 1.01]}, "biaxial_strain_on_(0 0 1)": {"strain_%": [-2.0, -1.0, 0.0, 1.0, 2.0], "stress_GPa": [-4.6, -2.27, 0.0, 2.19, 4.27], "volume_change_per_unit_strain": 0.98, "lowest_form": {"mean_distance_from_C_to_its_2_nearest_O_Å": [1.301, 1.301, 1.3, 1.299, 1.299]}, "saddle": {"mean_distance_from_C_to_its_1_nearest_O_Å": [1.175, 1.171, 1.168, 1.166, 1.165]}, "barrier_eV": [0.824, 0.903, 0.975, 1.043, 1.113]}, "uniaxial_stress_along_[1 0 0]_unless_another_is_named": {"strain_%": [-1.0, 0.0, 1.0], "stress_GPa": [-1.21, 0.0, 1.18], "volume_change_per_unit_strain": 0.26, "lowest_form": {"direction": ["[1 0 0]", null, "[1 1 0]"], "mean_distance_from_C_to_its_2_nearest_O_Å": [1.3, 1.3, 1.3]}, "saddle": {"direction": ["[0 1 0]", null, "[1 1 0]"], "mean_distance_from_C_to_its_1_nearest_O_Å": [1.168, 1.168, 1.169]}, "barrier_eV": [0.942, 0.975, 0.979]}}, "run_times": ["r²SCAN relaxation and search for lower states of the perfect supercell, in the DFT code (140 atoms): 112 s on 8 vCPUs (AMD EPYC).", "r²SCAN relaxation and search for lower states, in the DFT code (141 atoms): 196 s on 8 vCPUs (AMD EPYC).", "r²SCAN relaxations and searches for lower states under strain of the perfect supercell, in the DFT code, 5 runs (140 atoms): 156 to 310 s each on 8 vCPUs (AMD EPYC).", "r²SCAN relaxations and searches for lower states under strain, in the DFT code (141 atoms): 1,026 s on 8 vCPUs (AMD EPYC).", "r²SCAN saddle search and search for lower states, in the DFT code (141 atoms): 1,502 s on 8 vCPUs (AMD EPYC).", "r²SCAN saddle searches and searches for lower states under strain, in the DFT code (141 atoms): 1,615 s on 8 vCPUs (AMD EPYC).", "HSE06 relaxation and search for lower states of the perfect supercell, in the DFT code (140 atoms): 24 s on one H200.", "HSE06 relaxation and search for lower states, in the DFT code (141 atoms): 30 s on one H200.", "HSE06 saddle search and search for lower states, in the DFT code (141 atoms): 36 s on one H200.", "PBEsol relaxation and search for lower states of the perfect supercell, in the DFT code (140 atoms): 54 s on 8 vCPUs (AMD EPYC).", "PBEsol relaxation and search for lower states, in the DFT code (141 atoms): 122 s on 8 vCPUs (AMD EPYC).", "PBEsol saddle search and search for lower states, in the DFT code (141 atoms): 178 s on 8 vCPUs (AMD EPYC)."]}